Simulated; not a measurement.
{"material": "amorphous Al₅₂Ti₃₅Ta₁₃ oxide", "nominal_atomic_percent": {"Al": 18.54, "O": 64.35, "Ta": 4.63, "Ti": 12.48}, "how_its_cells_were_made": "The learned potential PET-MAD-S 1.6 cooled 6 melts of about 100 atoms (starting temperature 3100 to 3600 K) at 68 to 80 K/ps, with its pressure corrected to DFT's, to 45% of their starting temperature, and then to 300 K in a few ps. VASP, in r²SCAN+rVV10 without spin, then relaxed each glass's atoms and volume at 0 K. Springs kept the hot anions from pairing. So fast a quench leaves more disorder than a real glass has, and the composition may really crystallise or unmix.", "cell": "Number 4 of 6. One cell's values scatter about the glass's.", "atoms_in_the_cell": {"Al": 18, "O": 63, "Ta": 4, "Ti": 13}, "structure": {"method": "A learned potential's quench, last relaxed in r²SCAN+rVV10 by our DFT code.", "cubic_cell_side_angstrom": 10.502, "positions_angstrom": {"Al": [[8.97, 5.98, 1.47], [1.91, 1.35, 6.63], [3.79, 2.29, 8.3], [4.54, 4.56, 10.4], [1.03, 1.17, 9.49], [6.88, 2.72, 8.04], [5.12, 5.13, 7.6], [0.9, 10.25, 4.38], [3.95, 8.94, 3.97], [3.42, 1.59, 0.88], [6.63, 6.92, 10.03], [0.51, 2.71, 1.49], [6.2, 4.95, 2.15], [8.93, 3.22, 10.19], [4.99, 9.53, 0.99], [8.61, 3.56, 2.95], [4.58, 8.02, 8.75], [6.8, 9.23, 3.45]], "O": [[0.92, 9.99, 10.17], [9.17, 4.2, 1.18], [5.49, 1.64, 8.12], [10.01, 4.37, 3.84], [2.86, 8.08, 8.7], [8.39, 2.21, 7.33], [10.39, 7.9, 8.52], [5.88, 0.46, 0.6], [9.07, 10.39, 8.79], [4.62, 5.43, 2.66], [5.26, 8.99, 7.44], [1.93, 8.1, 1.02], [4.14, 1.48, 2.66], [0.02, 2.36, 10.28], [0.69, 6.43, 10.26], [9.76, 2.13, 2.62], [8.84, 9.52, 0.84], [6.17, 5.49, 4.71], [7.16, 10.49, 6.71], [4.38, 3.99, 8.73], [6.78, 3.26, 2.25], [5.2, 9.07, 2.68], [8.27, 1.63, 0.71], [7.82, 5.47, 2.81], [1.55, 4.6, 8.51], [6.05, 5.41, 0.43], [0.59, 6.07, 6.79], [10.49, 6.41, 2.24], [2.25, 6.36, 3.14], [9.3, 4.51, 8.96], [2.4, 9.54, 3.37], [7.4, 8.26, 8.84], [2.06, 1.18, 4.87], [4.31, 3.61, 4.49], [2.73, 1.76, 9.63], [5.52, 6.5, 8.57], [0.12, 10.12, 2.75], [4.61, 2.93, 0.6], [4.02, 7.39, 4.68], [1.94, 4.85, 4.93], [1.04, 8.86, 5.59], [4.47, 10.31, 4.98], [7.16, 3.13, 9.71], [2.67, 2.94, 6.9], [1.73, 1.4, 1.54], [3.42, 10.25, 0.83], [1.51, 4.14, 1.58], [5.59, 1.82, 5.49], [3.83, 5.53, 6.51], [7.72, 6.79, 6.51], [6.38, 4.07, 6.99], [6.64, 8.42, 5.03], [5.31, 8.21, 10.38], [10.11, 0.6, 5.36], [7.83, 3.26, 4.57], [8.29, 6.92, 0.17], [3.43, 0.68, 7.26], [9.01, 9.02, 6.56], [7.6, 0.24, 3.18], [7.76, 7.87, 2.97], [0.6, 1.06, 7.75], [3.32, 5.75, 0.2], [9.63, 6.92, 4.79]], "Ta": [[3.92, 1.74, 4.41], [7.64, 6.75, 4.53], [9.14, 0.56, 6.96], [1.85, 5.95, 1.32]], "Ti": [[8.94, 8.86, 9.7], [5.24, 0.25, 6.74], [1.71, 9.88, 1.65], [2.19, 4.78, 6.76], [0.46, 5.76, 4.0], [10.39, 7.82, 6.39], [6.26, 3.61, 5.14], [8.96, 0.45, 2.06], [1.42, 8.22, 9.7], [7.17, 8.49, 6.96], [6.48, 2.12, 0.74], [3.77, 5.68, 4.23], [0.1, 5.62, 8.64]]}}, "density": {"method": "The volume that VASP's r²SCAN+rVV10 gave after the learned potential's quench.", "known_error": "It was 4% from the measured density (root mean square) in 45 oxide glasses and dense films.", "g_per_cm3": 4.07}, "thermal_conductivity": {"method": "Calculated by the harmonic theory of Allen and Feldman, in r²SCAN+rVV10 without spin, by our plane-wave PAW DFT code. That relaxed the cell's atoms again at its volume, to 0.003 eV/Å, and found its force constants by perturbation theory, at 500 eV and Γ. They were interpolated to 4×4×4 wavevectors, with the long-ranged forces of the Born charges. A mode's diffusivity sums its couplings to the others by the heat flux, and we gave that sum's delta function a Gaussian's standard deviation of 1.4 meV, which is four spacings of the lower half of the modes. The modes have Bose–Einstein statistics, and the structure is frozen at every temperature. Anharmonicity, the long free paths of sound waves, any electrons' heat and a film's interfaces are left out.", "known_error": "It usually reads low, and it failed its check on films. For about 55 bulk oxide glasses at room temperature, it gave a median 0.8 of the measured value, and 0.65 to 1.1 for eight in ten. About a quarter of those were measured as diffusivities, which we multiplied by our own heat capacities. For 19 oxide and nitride films the median was 0.8 too, but that range was 0.5 to 1.6, and it predicted the changes between one laboratory's films no better than assuming none. In–Zn and In–Ga–Zn oxides read 0.45 to 0.75, and no oxide of Hf or Zr could be checked. Other temperatures are nearly unchecked, and the cold values can be much lower still, as Si₃N₄'s was at 100 K.", "at_300_k_w_per_m_k": 1.05, "along_x_y_and_z_at_300_k_w_per_m_k": [1.09, 1.03, 1.03], "by_temperature_w_per_m_k": {"100 K": 0.441, "150 K": 0.666, "200 K": 0.835, "250 K": 0.96, "300 K": 1.05, "400 K": 1.17, "500 K": 1.24, "600 K": 1.29}}, "dielectric_response": {"method": "Perturbation theory in r²SCAN+rVV10 by our DFT code, on a shifted 2×2×2 mesh, with the ions' part from the harmonic modes at Γ. One soft mode can dominate that part in a cell.", "known_error": "These weren't themselves checked against measurements. In 356 oxide cells both constants were a median 2% above those of a method in VASP, whose static constant erred by about 25% against measured oxides. That one was 1.6 to 1.8 times too high for five of nine films with much La or Zr, and only 0.4 to 0.6 of the four highest measured constants, those of Nb₂O₅, SrTa₂O₆, LaLuO₃ and a bismuth borate.", "electronic_dielectric_constant": 3.79, "static_dielectric_constant": 12.8, "mean_born_charges_e": {"Al": 3.1, "O": -2.14, "Ta": 5.33, "Ti": 4.42}}, "run_times": ["r²SCAN+rVV10 relaxation, perturbation theory with a field and Allen–Feldman sums in our DFT code (98 atoms): 520 s on 16 vCPUs (AMD EPYC)."]}